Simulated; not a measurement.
{"formula": "Cr5Si3", "space_group": "I4/mcm", "property": "plasma frequency and Fermi velocity", "method": {"name": "r²SCAN", "program": "The DFT code and BoltzTraP2 26.3.1", "known_error": "In our tests on 28 metals, its plasma frequencies missed the measured ones by 13% in the median and were mostly too high, most of all in the magnets Fe and FeSn, at 1.7 and 2.6 times the measured."}, "notes": ["BoltzTraP2 interpolated the bands from 768 irreducible k-points. The sums over the Fermi surface are at 300 K, without spin–orbit coupling, averaged over magnetic domains. The plasma frequency is Drude's, unscreened. All electrons are taken to have one mean free path λ, which isn't calculated. Correlations that make electrons heavier are left out.", "These are the figures of the magnetic order that is given, and can change much with that order.", "The remaining notes are on the crystal's structure and ground state.", "A real form can lie above another if it is made at high pressure or temperature. DFT can also misrank two forms, as r²SCAN puts rutile above anatase, and hcp Co above bcc.", "r²SCAN puts the magnetic metals Cr, Fe and Co too low in energy beside many of their compounds, so one that has been made can seem unstable, most of all where that element is among its competing phases.", "r²SCAN can give a metal moments that are too large, or that the real one lacks, and can choose the wrong order."], "caution": "The crystal's structure or ground state is in some doubt; see the notes after the results.", "values": {"plasma_frequency_eV": 1.35, "rms_fermi_velocity_1e5_m_per_s": 1.23, "resistivity_times_mean_free_path_1e-16_ohm_m2": 36.3, "lowest_plasma_frequency_eV": 1.01, "highest_plasma_frequency_eV": 1.86, "resistivity_times_mean_free_path_along_best_axis_1e-16_ohm_m2": 21.2, "resistivity_times_mean_free_path_along_worst_axis_1e-16_ohm_m2": 56.5}, "structure": {"cell": {"a": 9.171, "c": 4.637}, "sites": [["Cr", "4b", 0, 0.5, 0.25], ["Cr", "16k", 0.078, 0.2262, 0], ["Si", "4a", 0, 0, 0.25], ["Si", "8h", 0.1647, 0.6647, 0]], "relaxed_in": "r²SCAN", "starting_structure": "a measured one from the Crystallography Open Database"}, "ground_state": {"method": "r²SCAN", "program": "dft", "energy_above_hull_meV_per_atom": 26, "magnetic_order": "antiferromagnetic"}, "notes_on_the_results": {"notes": ["The plasma frequency is 1.01 eV in the ab plane and 1.86 along c, with a root mean square of 1.35.", "The resistivity times λ is 56.5 × 10⁻¹⁶ Ω m² in the ab plane and 21.2 along c, with a harmonic mean of 36.3.", "The remaining notes are on the crystal's structure and ground state.", "The crystal lies 26 meV per atom above another structure of this formula, one built by analogy with a form of Mn₅Si₃, in space group P6_3/mcm.", "In its magnetic order, a distortion strains the crystal by up to 0.6% and shifts atoms by up to 0.04 Å, which is averaged out in the structure that is given."]}, "run_times": {"this_property": ["r²SCAN single point with band energies, 6 runs (16 atoms, 540 k-points, spin-polarised): from 81 s (bands at 320 k-points) to 3.0 min (bands at 314 k-points) on 16 vCPUs, summing to 14 min.", "BoltzTraP2, band interpolation and Boltzmann transport, 3 runs (16 atoms, 18 bands): from 8 s (104 irreducible k-points) to 8 s (768 irreducible k-points) on 4 vCPUs (Intel Xeon), summing to 24 s.", "Together these used 3.9 vCPU-hours."]}}